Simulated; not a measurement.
{"material": "amorphous SiO₂/largely crystalline HfO₂ with an oxide layer of 75% Sc and 25% Mo", "family": "dipole layers between amorphous silica and largely crystalline hafnia", "design": {"dopant": "Sc", "codopant": "Mo", "share": 25}, "added_cations_1e14_per_cm2": {"Mo": 1.81, "Sc": 5.44}, "method": "Learned potentials made this structure. NEP89 quenched the two films, and PET-MAD relaxed them, and then, with every mass set to 25 u, melted the middle of the stack at 5000 K, held it at 3200 K for 4.5 ps, cooled it to 1400 K in 9 ps and then to 100 K, and relaxed it. r²SCAN at 500 eV (PAW, Γ point, dipole correction) then relaxed it for up to 12 steps, towards 0.12 eV/Å. Atoms tagged 0 stayed where the potentials put them, and those tagged 2 moved as one body. The undoped stacks' and crystalline oxides' values were calculated beforehand in the DFT code, with the same PAW files. A threshold shift is the vacuum step of a blank, which is the same stack with a layer of HfO₂, less this stack's.", "check_against_measurements": "This method missed its check: for six elements, differences between mean shifts were 0.32 V off, where 0.25 was allowed and predicting no change gives 0.44. That supports a large change's direction, and not its size. The other quantities are unchecked. No measured shift was compared for Mo. Measured with Sc alone, in other stacks: −0.05 V for a whole film of its oxide, with fixed charge taken out (Adachi et al., ECS Transactions 11(4), 157, 2007).", "limits": "There is no silicon channel, gate metal or fixed charge, and the layer was put at the interface by hand. The potentials have no explicit long-range electrostatics. PET-MAD's energies favour large dipoles more than r²SCAN's do, so it probably exaggerates differences between layers. The slab's free faces can set its gap. The melt's height is fixed by an assumed volume for each oxide, which the added thickness mostly repeats.", "note": "This is one small glass. Its step scatters from glass to glass by 0.6 to 1.2 V, depending on the layer, so only the mean of many is a prediction. A state's shares are as the DFT code divides it among the atoms, and another division would give other shares.", "zero_of_the_shifts": "The blank only adds HfO₂ to HfO₂, which should shift nothing, yet its vacuum step lies 0.26 ± 0.05 V from that of the stack with no layer, for an unknown cause. So the zero of these shifts is unsure by about that much, and those from the blank were mostly more negative than the measured ones. This layer's mean shift is negative from the blank and positive from the stack with no layer, so the calculation doesn't show which way it moves a threshold.", "threshold_shift_of_all_cells_V": {"mean": -0.052, "standard_error": 0.078, "cells": 125, "mean_from_the_stack_with_no_layer": 0.204}, "r2SCAN": {"vacuum_step_hafnia_less_silica_eV": -1.585, "slab_gap_eV": 2.896, "highest_filled_state_shares": {"Si": 0.02, "O": 0.95, "Hf": 0.0, "Sc": 0.03, "Mo": 0.0}, "lowest_empty_state_shares": {"Si": 0.01, "O": 0.42, "Hf": 0.01, "Sc": 0.01, "Mo": 0.55}, "threshold_shift_V": 0.964, "largest_force_left_eV_per_angstrom": 0.095, "dopants": {"Mo": {"effective_coordination_number": 4.2, "oxygen_bond_angstrom": 1.794, "share_of_its_oxygens_on_Si": 0.11, "share_of_its_oxygens_on_Hf": 0.33}, "Sc": {"effective_coordination_number": 4.79, "oxygen_bond_angstrom": 2.066, "share_of_its_oxygens_on_Si": 0.42, "share_of_its_oxygens_on_Hf": 0.42}}, "Si_O_Si_bridges": 41, "oxygens_on_one_Si": 14, "O_O_bonds": 0}, "structure_from_the_learned_potentials": {"cell_angstrom": [10.5, 10.5, 30.0], "elements": "Si O O Si Si O O O O Si O O O Si O Si O Si O O O O Si O Si Si Si Si O O Si O O O Si Si Si Si O O O O Si O O O Si O O O O O O O O Si O O O O O O O O O Si O Si O Si O Si O O O Hf O O Hf O Hf Hf Hf O O Hf Hf O Hf O O O Hf O Hf O O O O O Hf Hf O O Hf O Hf O O O O O O Hf Hf O O Hf O O O O O Hf O Hf O O O Hf O Hf O O O Hf Hf O O Hf O O O O O O O Sc O Mo Sc Sc O O Sc O Sc O O O Sc O O O Mo O O", "tags": "01111010111010101101110001110011001101001000010100111111110111100010000121221121212121122221121111212221221111211112212212112222221221121211212111111111111111111111111", "positions_angstrom": [[6.169, 8.598, 8.812], [3.155, 6.596, 14.523], [8.724, 4.339, 12.007], [10.011, 10.025, 11.156], [9.623, 9.186, 15.828], [3.147, 6.063, 7.053], [2.808, 5.038, 11.113], [7.966, 6.501, 6.31], [5.596, 8.011, 10.219], [8.417, 7.85, 12.482], [9.289, 10.258, 17.037], [3.481, 0.656, 8.473], [6.988, 4.401, 13.798], [1.668, 5.991, 7.743], [6.819, 8.109, 12.685], [1.436, 3.488, 6.444], [1.769, 6.312, 17.347], [5.708, 1.129, 14.674], [7.749, 8.847, 9.004], [9.723, 6.79, 17.868], [5.107, 1.11, 10.511], [0.818, 0.106, 11.871], [9.06, 3.06, 6.79], [9.16, 4.525, 7.434], [2.323, 1.757, 8.661], [10.12, 4.095, 11.141], [7.003, 4.469, 12.191], [1.708, 6.2, 10.792], [2.502, 4.258, 5.431], [5.231, 5.897, 5.653], [8.932, 7.946, 9.637], [9.616, 2.865, 14.388], [0.892, 1.212, 9.182], [1.892, 6.64, 9.223], [5.769, 7.344, 11.701], [0.629, 7.434, 17.417], [6.396, 6.218, 6.797], [2.957, 7.583, 13.226], [6.425, 4.864, 7.734], [9.197, 1.808, 7.823], [7.034, 1.749, 15.414], [5.918, 7.503, 7.653], [6.14, 3.351, 7.157], [2.119, 2.193, 7.108], [5.834, 2.175, 8.227], [2.768, 2.896, 9.701], [3.899, 4.96, 6.081], [4.366, 7.516, 12.434], [10.445, 3.09, 5.85], [4.702, 3.563, 6.408], [1.857, 7.237, 12.019], [2.573, 9.079, 13.72], [0.213, 5.558, 10.844], [9.696, 3.233, 9.865], [6.275, 5.786, 11.591], [5.147, 2.147, 11.745], [6.275, 3.254, 11.409], [9.181, 0.72, 10.383], [7.493, 2.953, 6.275], [3.648, 2.724, 12.086], [8.478, 7.208, 10.989], [10.215, 8.88, 9.994], [4.514, 1.626, 15.635], [9.209, 6.753, 8.641], [0.376, 6.528, 6.823], [5.028, 0.92, 8.892], [8.295, 8.289, 15.798], [9.854, 1.72, 9.306], [5.696, 10.062, 8.392], [9.309, 6.097, 7.193], [1.32, 4.409, 7.804], [2.506, 3.46, 11.2], [7.389, 10.166, 22.751], [5.017, 4.606, 16.677], [2.136, 2.43, 24.517], [5.64, 3.802, 23.041], [10.22, 2.495, 16.754], [0.474, 4.902, 14.942], [3.891, 6.385, 24.144], [2.07, 8.776, 20.922], [2.139, 3.8, 23.044], [5.726, 10.07, 19.427], [9.139, 9.052, 23.044], [3.707, 3.392, 18.801], [5.642, 5.24, 24.568], [7.237, 2.438, 20.295], [0.236, 7.388, 20.56], [7.388, 7.64, 22.56], [0.391, 6.387, 24.144], [0.386, 7.639, 22.56], [9.139, 7.681, 24.517], [5.647, 1.076, 20.774], [2.2, 10.156, 19.206], [5.641, 10.49, 24.567], [2.14, 4.765, 18.884], [5.903, 9.95, 17.312], [9.275, 8.915, 20.831], [7.635, 0.653, 19.354], [2.136, 7.68, 24.519], [7.458, 8.511, 18.853], [2.138, 9.051, 23.046], [7.391, 6.387, 24.143], [3.884, 7.639, 22.561], [0.74, 8.542, 18.687], [0.389, 1.137, 24.142], [0.389, 10.164, 22.754], [0.485, 2.408, 20.418], [5.733, 9.968, 14.624], [6.75, 3.19, 18.423], [9.122, 6.307, 20.68], [0.385, 2.388, 22.558], [3.909, 8.924, 19.103], [0.47, 8.302, 16.064], [7.874, 6.764, 17.121], [7.31, 7.171, 20.44], [9.139, 10.49, 24.567], [3.883, 2.388, 22.558], [3.356, 2.003, 17.192], [0.391, 4.916, 22.754], [2.14, 10.489, 24.568], [2.232, 3.618, 20.899], [5.637, 2.432, 24.513], [1.917, 6.263, 20.255], [3.782, 7.362, 20.371], [2.142, 5.239, 24.569], [3.89, 1.138, 24.142], [9.136, 2.432, 24.513], [3.89, 4.915, 22.754], [5.637, 7.681, 24.516], [9.14, 3.802, 23.042], [9.077, 3.078, 20.835], [7.39, 1.138, 24.14], [3.889, 10.164, 22.754], [0.101, 0.628, 19.517], [5.846, 7.207, 16.292], [5.639, 9.052, 23.043], [3.934, 2.22, 20.497], [7.385, 2.391, 22.557], [5.602, 3.616, 20.835], [9.112, 9.912, 19.04], [9.14, 5.24, 24.567], [7.114, 5.93, 18.74], [7.39, 4.917, 22.752], [3.912, 6.101, 18.633], [5.605, 1.462, 13.128], [0.532, 3.707, 18.958], [8.081, 5.072, 16.122], [6.652, 3.671, 16.4], [2.262, 1.086, 20.597], [5.307, 8.906, 16.058], [9.023, 1.393, 15.558], [5.458, 4.835, 19.052], [5.735, 8.763, 20.922], [3.643, 8.665, 16.321], [3.726, 6.163, 16.351], [2.024, 0.636, 17.425], [1.35, 0.056, 13.697], [9.026, 6.816, 13.536], [2.199, 3.68, 16.736], [0.956, 3.292, 11.756], [8.933, 4.967, 14.204], [4.139, 0.906, 18.804], [9.102, 9.323, 12.326], [1.681, 1.989, 14.606], [0.755, 3.25, 15.495], [9.997, 10.282, 14.674], [5.491, 6.258, 20.646]]}, "structure_after_r2SCAN": {"cell_angstrom": [10.5, 10.5, 30.0], "elements": "Si O O Si Si O O O O Si O O O Si O Si O Si O O O O Si O Si Si Si Si O O Si O O O Si Si Si Si O O O O Si O O O Si O O O O O O O O Si O O O O O O O O O Si O Si O Si O Si O O O Hf O O Hf O Hf Hf Hf O O Hf Hf O Hf O O O Hf O Hf O O O O O Hf Hf O O Hf O Hf O O O O O O Hf Hf O O Hf O O O O O Hf O Hf O O O Hf O Hf O O O Hf Hf O O Hf O O O O O O O Sc O Mo Sc Sc O O Sc O Sc O O O Sc O O O Mo O O", "tags": "01111010111010101101110001110011001101001000010100111111110111100010000121221121212121122221121111212221221111211112212212112222221221121211212111111111111111111111111", "positions_angstrom": [[6.169, 8.598, 8.812], [3.119, 6.692, 14.478], [8.714, 4.382, 11.987], [10.0, 10.039, 11.143], [9.662, 9.342, 15.718], [3.147, 6.063, 7.053], [2.797, 5.072, 11.118], [7.966, 6.501, 6.31], [5.598, 8.01, 10.211], [8.39, 7.9, 12.468], [9.362, 10.415, 16.932], [3.481, 0.656, 8.473], [7.013, 4.371, 13.814], [1.668, 5.991, 7.743], [6.797, 8.165, 12.679], [1.436, 3.488, 6.444], [1.814, 6.493, 17.28], [5.781, 1.245, 14.616], [7.749, 8.847, 9.004], [9.777, 6.969, 17.772], [5.107, 1.135, 10.504], [0.814, 0.135, 11.828], [9.06, 3.06, 6.79], [9.16, 4.525, 7.434], [2.323, 1.757, 8.661], [10.116, 4.109, 11.131], [7.007, 4.495, 12.203], [1.695, 6.227, 10.79], [2.502, 4.258, 5.431], [5.231, 5.897, 5.653], [8.928, 7.949, 9.634], [9.69, 2.977, 14.273], [0.892, 1.212, 9.182], [1.892, 6.64, 9.223], [5.753, 7.383, 11.705], [0.68, 7.618, 17.32], [6.396, 6.218, 6.797], [2.931, 7.664, 13.181], [6.425, 4.864, 7.734], [9.197, 1.808, 7.823], [7.112, 1.852, 15.337], [5.918, 7.503, 7.653], [6.14, 3.351, 7.157], [2.119, 2.193, 7.108], [5.834, 2.175, 8.227], [2.759, 2.914, 9.689], [3.899, 4.96, 6.081], [4.335, 7.565, 12.393], [10.445, 3.09, 5.85], [4.702, 3.563, 6.408], [1.826, 7.29, 11.996], [2.591, 9.176, 13.655], [0.205, 5.575, 10.843], [9.695, 3.234, 9.865], [6.265, 5.828, 11.67], [5.156, 2.207, 11.701], [6.268, 3.326, 11.361], [9.165, 0.726, 10.373], [7.493, 2.953, 6.275], [3.659, 2.766, 12.064], [8.457, 7.23, 10.989], [10.212, 8.881, 9.996], [4.597, 1.802, 15.556], [9.209, 6.753, 8.641], [0.376, 6.528, 6.823], [5.028, 0.92, 8.892], [8.32, 8.467, 15.699], [9.854, 1.72, 9.306], [5.696, 10.062, 8.392], [9.309, 6.097, 7.193], [1.32, 4.409, 7.804], [2.504, 3.492, 11.184], [7.449, 10.383, 22.638], [5.063, 4.795, 16.6], [2.195, 2.648, 24.404], [5.699, 4.019, 22.929], [10.281, 2.648, 16.656], [0.501, 5.039, 14.875], [3.951, 6.603, 24.032], [2.125, 8.991, 20.81], [2.199, 4.018, 22.931], [5.796, 10.286, 19.323], [9.198, 9.27, 22.931], [3.764, 3.603, 18.704], [5.702, 5.458, 24.455], [7.301, 2.648, 20.159], [0.292, 7.592, 20.458], [7.447, 7.858, 22.447], [0.451, 6.604, 24.032], [0.446, 7.856, 22.447], [9.199, 7.899, 24.405], [5.716, 1.284, 20.674], [2.259, 10.359, 19.099], [5.7, 10.708, 24.454], [2.194, 4.958, 18.821], [5.967, 10.118, 17.224], [9.341, 9.119, 20.724], [7.708, 0.855, 19.262], [2.196, 7.898, 24.407], [7.536, 8.705, 18.753], [2.198, 9.268, 22.933], [7.45, 6.604, 24.031], [3.944, 7.856, 22.448], [0.798, 8.738, 18.573], [0.449, 1.355, 24.029], [0.449, 10.382, 22.641], [0.534, 2.608, 20.304], [5.774, 10.09, 14.557], [6.793, 3.377, 18.295], [9.185, 6.513, 20.594], [0.445, 2.606, 22.445], [3.971, 9.135, 19.01], [0.508, 8.458, 15.953], [7.936, 6.922, 17.028], [7.368, 7.377, 20.343], [9.199, 10.708, 24.455], [3.942, 2.606, 22.446], [3.437, 2.203, 17.104], [0.45, 5.134, 22.642], [2.2, 10.707, 24.455], [2.288, 3.83, 20.785], [5.696, 2.649, 24.4], [1.978, 6.469, 20.182], [3.847, 7.568, 20.267], [2.202, 5.456, 24.456], [3.949, 1.355, 24.03], [9.196, 2.649, 24.401], [3.949, 5.133, 22.641], [5.696, 7.899, 24.403], [9.199, 4.02, 22.929], [9.138, 3.279, 20.726], [7.45, 1.356, 24.028], [3.948, 10.382, 22.641], [0.15, 0.829, 19.418], [5.902, 7.336, 16.211], [5.698, 9.27, 22.93], [4.006, 2.431, 20.389], [7.444, 2.608, 22.444], [5.67, 3.828, 20.716], [9.169, 10.109, 18.934], [9.2, 5.458, 24.455], [7.189, 6.121, 18.664], [7.45, 5.135, 22.639], [3.971, 6.31, 18.543], [5.662, 1.544, 13.07], [0.588, 3.897, 18.837], [8.121, 5.227, 16.048], [6.668, 3.837, 16.213], [2.327, 1.301, 20.472], [5.374, 9.042, 15.993], [9.1, 1.542, 15.433], [5.524, 5.031, 18.927], [5.802, 8.97, 20.81], [3.705, 8.788, 16.254], [3.772, 6.347, 16.291], [2.097, 0.847, 17.32], [1.412, 0.189, 13.629], [9.013, 6.886, 13.526], [2.262, 3.852, 16.642], [0.957, 3.315, 11.745], [8.994, 5.032, 14.163], [4.222, 1.118, 18.701], [9.079, 9.365, 12.308], [1.743, 2.12, 14.526], [0.84, 3.393, 15.426], [10.045, 10.426, 14.559], [5.546, 6.465, 20.55]]}, "run_times": ["melt and quench of 2 cells with the learned potential PET-MAD, 64 runs (167 atoms): 2,486 to 5,265 s each on 4 vCPUs (AMD EPYC, Intel Xeon).", "r²SCAN relaxation, 127 runs (167 atoms): 100 to 968 s each on 16 vCPUs (AMD EPYC, Intel Xeon).", "HSE06 single point, 4 runs (167 atoms): 435 to 449 s each on 16 vCPUs (AMD EPYC)."]}